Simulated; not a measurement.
{"film": "amorphous InGaZnO₄ (cooled at 3 K/ps)", "defect": "one added H", "method": "Plane-wave PAW DFT in VASP 6.6.1, with the potentials In_d, Ga_d_GW, Zn, O and H, at 450 eV, in a periodic amorphous cell of about 72 metal atoms, made self-consistent at the one k-point (¼, ¼, ¼). Each run begins with a rough one in PBEsol, which in a charged cell gives a BRMIX warning, as it starts from neutral atoms. Every run is a single point at a structure that r²SCAN relaxed in our DFT code, in a cell that a learned potential had quenched. A defect's structure is a minimum from a search about one site. It needn't be the lowest there, nor its charge the stable one. The cell has one defect for about 100 O, and a uniform background cancels any charge. Its O are matched to the perfect film's by the least movement, which also names any vacant site, and a distance from the defect is from the nearest of that site and its H. r²SCAN and LAK are meta-GGAs, and HSE06 is a screened hybrid. A quadrupole coupling, as NMR sees it, is C_Q = eQV_zz/h, where V_zz is the largest principal value in size of the electric field gradient at the nucleus, with the atoms at rest and no spin. η is that tensor's asymmetry, from 0 to 1, and near 1 the sign of C_Q means little. Q is 2.85783 for ²H, −25.58 for ¹⁷O, 772 for ¹¹⁵In, 107 for ⁷¹Ga and 122 for ⁶⁷Zn, in mb (Pyykkö, Mol. Phys. 116, 1328, 2018), the last good to 8%. The cores are frozen, so their polarisation is left out. The atoms described are any H, any hydroxyl's O, the nearest metal to any H on metal and, where electrons are trapped, the nearby metal or pair of metals whose spheres gain most s electrons in r²SCAN. Beside an H, those must also match the metals that hold the electrons in our DFT code. If that leaves no O or no metal, the most changed one is added, which is that within 4 Å whose 1s level the defect moves most, up or down. In, Ga and Zn count as bonded to O within 2.65, 2.35 and 2.5 Å, and to H within 2.45, 2.2 and 2.25, and H to O within 1.3.", "film's_making": "The film is modelled by 8 cubic, periodic and stoichiometric cells of 168 atoms, with no surface and no hydrogen of their own. A learned potential cooled each from a melt, at 3 K/ps from 1,900 to 700 K, at no pressure. r²SCAN relaxed the cells to zero pressure, though a cube keeps a shear stress of about 1 GPa, and aged them: it put a vacancy (neutral, and +2) or a proton at each O, or a hydride beside each metal atom, relaxed, undid that and relaxed again, and kept any form that was over 0.04 eV lower with no O–O or metal–metal bond. A wider search can still find lower ones. A sputtered or ALD film isn't made so, and its structure may differ.", "known_errors": "Against PySCF's r²SCAN with all electrons in 11 small molecules, the gradients at In, Ga and Zn were on average 10 to 12% too small with the usual potentials, and 2 to 4% with semicore ones, which free the next s and p shells. With either they were about 4% too small at O, and 3% too large at H. In four cells of amorphous InGaZnO₄, semicore potentials raised In's by 10%, Ga's by 9% and Zn's by 4%. No value here is corrected for that. In five defects' cells with the usual potentials, a cutoff of 600 eV or four k-points moved an element's in r²SCAN by under 1% on average. No larger cell was tried, and no second code has repeated a film.", "lab_check": "Against seven measured couplings of Zn, Ga and O in crystalline oxides and hydroxides, r²SCAN's median miss was 20%, which misses our bar of 15%, LAK's 20% and HSE06's 18%. r²SCAN's were 20 to 26% too small at three Ga, 43% at the one Zn, and up to 17% too large at three O. With semicore potentials, which we tried afterwards, its median miss was 18%. We found none at In or H, or in a film.", "series": "Quadrupole couplings: added H atoms in amorphous InGaZnO₄ (cooled at 3 K/ps)", "cell": {"name": "cell 2, site 154", "atoms_with_no_defect": "In24 Ga24 Zn24 O96", "side_Å": 12.95, "film's_density_g/cm³": 5.88}, "charge": "+1", "hydrogen_is": "a hydroxyl", "atoms_within_4_Å_of_the_defect_or_described_below,_by_their_numbers_in_this_cell,_xyz_in_Å": "H 168: 0.00 0.00 0.00; O 150: 0.36 -0.64 0.67; O 94: -0.38 0.91 -1.44; O 131: -1.16 1.56 1.44; In 16: -1.26 -0.47 2.15; In 18: 2.56 -0.02 0.76; In 2: 0.65 -2.59 -0.32; Zn 60: 1.41 1.63 -1.66; Ga 30: -0.81 -0.52 -2.55; O 154: -2.64 -1.06 0.56; O 98: 0.10 -2.06 -2.21; O 114: 2.56 -1.60 -0.55; O 109: 2.11 1.84 1.57; Ga 31: -3.37 0.00 -0.76; Zn 50: -1.58 2.44 -1.90; O 155: 3.22 1.29 -0.87; In 15: 0.28 2.31 2.75; Ga 34: -2.27 2.80 0.70; O 99: -2.72 -0.60 -2.40; O 140: 0.40 0.37 3.64; O 91: -3.19 1.85 -0.66; O 85: -1.19 -2.51 2.65; O 146: -1.28 -3.67 -0.18", "about_this_form": ["A wider search in r²SCAN has since found a lower form at this site and charge."], "nuclei": [{"nucleus": "²H of atom 168", "is": "a hydroxyl's H", "neighbours_(and_how_many_O_each_metal_has)": "nearest O at 0.997 and 1.74 Å; its O has In at 2.19 Å (6 O), In at 2.20 Å (5 O), In at 2.29 Å (5 O)", "C_Q_MHz": {"r²SCAN": 0.202, "LAK": 0.2, "HSE06": 0.202}, "η": {"r²SCAN": 0.04, "LAK": 0.04, "HSE06": 0.04}}, {"nucleus": "¹⁷O of atom 150", "is": "a hydroxyl's O", "neighbours_(and_how_many_O_each_metal_has)": "In at 2.19 Å (6 O), In at 2.20 Å (5 O), In at 2.29 Å (5 O); H at 0.997 Å", "from_the_defect_Å": 1.0, "in_the_perfect_film": "In at 2.06 Å (6 O), In at 2.07 Å (5 O), In at 2.09 Å (5 O)", "moved_from_there_Å": 0.46, "in_the_perfect_film_in_r²SCAN": {"C_Q_MHz": 4.45, "η": 0.23}, "C_Q_MHz": {"r²SCAN": -4.53, "LAK": -4.87, "HSE06": -4.47}, "η": {"r²SCAN": 0.2, "LAK": 0.19, "HSE06": 0.21}}, {"nucleus": "¹¹⁵In of atom 18", "is": "the most changed metal within 4 Å", "neighbours": "O at 2.05, 2.07, 2.08, 2.20 and 2.29 Å; nearest metal Zn at 3.15 Å", "from_the_defect_Å": 2.67, "in_the_perfect_film": "O at 2.07, 2.09, 2.10, 2.10 and 2.24 Å; nearest metal Zn at 3.10 Å", "moved_from_there_Å": 0.14, "in_the_perfect_film_in_r²SCAN": {"C_Q_MHz": -200, "η": 0.42}, "C_Q_MHz": {"r²SCAN": 359, "LAK": 355, "HSE06": 379}, "η": {"r²SCAN": 0.66, "LAK": 0.67, "HSE06": 0.66}}], "other_atoms_within_4_Å": {"columns": "the atom (and its neighbours), its distance from the defect in Å, C_Q in MHz in the perfect film in r²SCAN, the same here in r²SCAN, LAK and HSE06, and η here in r²SCAN", "rows": ["O 94 (GaZn2) 1.74 4.91 3.62 3.47 3.69 0.52", "O 131 (In2Ga) 2.42 5.30 5.06 4.72 5.28 0.50", "In 16 (6 O) 2.53 225 207 204 216 0.11", "In 2 (5 O) 2.69 237 369 365 390 0.80", "Zn 60 (4 O) 2.72 -19.5 -14.8 -15.0 -15.5 0.92", "Ga 30 (4 O) 2.73 15.6 13.5 13.6 14.2 0.09", "O 154 (InGa2) 2.90 4.67 4.81 4.48 5.05 0.41", "O 98 (In2Ga) 3.03 5.66 5.71 5.28 5.95 0.51", "O 114 (In2Ga) 3.07 4.34 4.83 4.39 5.08 0.35", "O 109 (In3Zn) 3.21 -1.80 -2.30 -2.16 -2.40 0.65", "Ga 31 (4 O) 3.46 10.3 9.5 9.3 9.7 0.20", "Zn 50 (4 O) 3.47 27.7 25.1 25.6 25.7 0.71", "O 155 (In2Zn2) 3.58 -2.24 1.87 1.88 -1.85 0.97", "In 15 (6 O) 3.60 184 181 180 190 0.68", "Ga 34 (4 O) 3.67 27.4 26.9 26.9 27.6 0.38", "O 99 (Ga3) 3.68 6.36 6.36 5.90 6.57 0.17", "O 140 (In3Zn) 3.68 -2.74 -2.58 -2.47 -2.58 0.44", "O 91 (Ga2Zn2) 3.75 -2.96 -3.06 -2.90 -3.21 0.33", "O 85 (InGaZn) 3.84 4.94 5.30 4.94 5.53 0.09", "O 146 (InGaZn2) 3.89 3.20 3.16 2.99 3.24 0.74"]}, "run_times": ["r²SCAN ground state, with core levels and field gradients, in VASP, 2 runs (168 to 169 atoms): 448 to 777 s each on 16 vCPUs (AMD EPYC, Intel Xeon).", "LAK ground state, with core levels and field gradients, in VASP (169 atoms): 923 s on 16 vCPUs (AMD EPYC).", "HSE06 ground state, with core levels and field gradients, in VASP (169 atoms): 2,157 s on 16 vCPUs (Intel Xeon)."]}